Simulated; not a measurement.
{"formula": "Li2AgTcCl8", "space_group": "C2/m", "property": "refractive index and optical absorption", "method": {"name": "r²SCAN by independent particles, moved to HSE06's gap, without excitons, local fields, phonons or spin–orbit coupling", "program": "dft", "known_error": "We have no test on magnets, and in our tests on 54 other crystals with direct gaps over 1.2 eV, it missed the refractive index measured below the gap by 3% on average."}, "notes": ["The onsets share the error of HSE06's gap. In our one test on a magnet of a 4d or 5d metal HSE06's gap was about 2 eV wider than the measured one, and in 44 magnetic insulators of 3d metals it missed by 0.7 eV on average.", "The remaining notes are on the crystal's structure and ground state.", "r²SCAN can choose the wrong magnetic order, or give one to a crystal that really has none."], "caution": "Some of these results are doubtful; see the notes after them.", "structure": {"cell": {"a": 9.332, "b": 7.897, "c": 7.707, "beta": 95.07}, "sites": [["Li", "4i", 0.4577, 0, 0.7514], ["Ag", "2a", 0, 0, 0], ["Tc", "2c", 0, 0, 0.5], ["Cl", "4g", 0, 0.3047, 0], ["Cl", "4h", 0, 0.2999, 0.5], ["Cl", "4i", 0.1654, 0, 0.288], ["Cl", "4i", 0.1893, 0, 0.7233]], "relaxed_in": "r²SCAN", "starting_structure": "a calculated one from the Alexandria database"}, "values": {"refractive_index_at_long_wavelengths": 2.38, "electronic_permittivity": 5.82, "refractive_index_at_589_nm": 1.79, "refractive_index_at_589_nm_by_polarisation": {"along b": 0.15, "along a": 2.02, "perpendicular to the ab plane": 3.2}, "birefringence_at_long_wavelengths": 0.964, "birefringence_at_589_nm": 3.047, "abbe_number": null, "onset_of_direct_absorption_at_1_per_μm_eV": 1.37, "onset_above_band_gap_eV": 0.02, "onset_of_direct_absorption_at_10_per_μm_eV": 1.39, "direct_absorption_at_589_nm_per_μm": 15, "efficiency_of_an_ideal_solar_cell_0.5_μm_thick_by_direct_absorption_percent": 33.1}, "ground_state": {"method": "r²SCAN", "program": "dft", "energy_above_hull_meV_per_atom": 41, "magnetic_order": "antiferromagnetic"}, "notes_on_the_results": {"notes": ["Every transition is moved up by 0.90 eV, which makes the least direct gap 1.37 eV, as in HSE06. That is also its band gap, to within 0.02 eV.", "The transition across r²SCAN's least direct gap is weak: its Kane energy 2|p|²/m is 0.75 eV, as a mean over polarisations. No transition at that point up to 3.0 eV higher has a mean Kane energy of 1 eV. But absorption is strong just above that gap, so the transition across the least direct gap doesn't describe the edge.", "Some polarisation reaches 1 per μm at 1.37 eV, and at 1.89 eV all of them do, a spread of 0.52 eV. The first polarisation lies along b and the last along a, 89° apart.", "Up to 8 eV, the mean ε₂, smoothed by 0.1 eV, has 5 peaks, of which the lowest in energy and the most prominent are 7.1 at 1.5 eV, 2.6 at 3.9 eV, 2.7 at 6.3 eV and 2.3 at 7.3 eV.", "Light of 589 nm lies above the direct gap, so the index there is the real part of a complex one, which we haven't tested and which can change fast with the wavelength. The mean index doesn't rise from 656 nm to 486, where it is 2.34 and 1.82, so it has no Abbe number.", "The mean indices, the absorption, its onsets and the efficiency are from n and k averaged over the three principal polarisations, whose permittivities are the eigenvalues of the complex tensor. The electronic permittivity is the mean of those eigenvalues in the static limit, and so needn't be the mean index squared. At 589 nm the three polarisations have indices of 0.15, 2.03 and 3.19, and coefficients 4πk/λ of 25, 0.46 and 19 per μm. The onsets that are given for single polarisations are for linear ones, which needn't be these. Where the polarisations differ much, a real film or powder can be far from their mean, depending on its grains' size and orientation. For the first polarisation, ε₁ is negative, and a flat face would reflect 78% of the light, so the coefficient says how fast light dies away inside the crystal, and not how much of a beam is absorbed. Strong transitions at lower photon energies push at least one polarisation's ε₁ near or below zero there. Local fields and those transitions' lifetimes would move and weaken that resonance, so the values at this wavelength are only rough.", "Sunlight (AM1.5G) offers 34.5 mA/cm² above the band gap of 1.36 eV, of which a film 500 nm thick on a mirror, with no reflection at its front, absorbs 33.9. With only the radiative loss of a perfect absorber with that gap, a film's efficiency would be 33.1%. That is as uncertain as the absorption near the edge.", "The shift exceeds the gap that it corrects, so the strength of the absorption near the edge is uncertain. Where that absorption is strong, the index is uncertain too, even at long wavelengths. In a magnet one shift for all transitions is crude, and those within an ion's own shell, which colour many such crystals, are missing.", "The remaining notes are on the crystal's structure and ground state.", "Without a U, the gap in r²SCAN of a compound with moments on an open d shell can be several times too narrow."]}, "run_times": {"this_property": ["HSE06 single point with band energies (24 atoms, 18 k-points, bands at 8 k-points, spin-polarised): 61 s on 32 vCPUs (Intel Xeon).", "r²SCAN single point with independent-particle optics (24 atoms, 72 k-points, 210 bands, k·p interpolation between the k-points, spin-polarised): 2.9 min on 16 vCPUs (AMD EPYC).", "r²SCAN single point with independent-particle optics (24 atoms, 72 k-points, 1 k-point for the optics, 40 empty bands, spin-polarised): 59 s on 16 vCPUs (Intel Xeon).", "Together these used 94 vCPU-minutes."]}}